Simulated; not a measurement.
{"material": "I4/mcm Fe₂B(101) on R-3m As(0001)", "family": "joints between two conductors", "design": {"substrate": "As", "film": "Fe2B", "fit": 1}, "method": "One abrupt interface between two stoichiometric slabs in vacuum, at 0 K, with the film strained to the substrate. Indices are on the axes of each space group's standard setting. Each crystal was relaxed beforehand in r²SCAN+rVV10 in VASP. The learned potential PET-MAD ranked its faces and endings, and with D3 chose the arrangement, and but for magnetic metals and some other magnets set the film's thinning and inner displacements and each slab's far face, which DFT holds as they are. r²SCAN+rVV10 in our DFT code (PAW, 480 eV, dipole correction) relaxed up to 6 Å on each side of the interface, and the same atoms of each slab alone, for up to three pairs of endings. The values are those of the pair with the highest work of separation less the cost of its two cuts, which is the potential's less what the bare slabs gain in DFT.", "check_against_measurements": {"summary": "The works were compared with published values for 30 pairs. The 6 pairs of solid elements, whose values rest on estimated surface energies, were 0.27 J/m² off (root mean square), but the 24 of a metal on a carbide, nitride or boride, mostly measured as liquid drops and then raised by 28% (the median by which the solid metals' calculated surface energies exceed their liquids' measured surface tensions), were 1.3 J/m² too high on average, and their differences hardly beat predicting none (1.15 against 1.26 J/m²). The work functions of 41 faces, nearly all of elements, were 0.31 eV off, and 0.11 eV too low on average. Works between other compounds, and the distance, are unchecked. About a fifth of the library was added after this comparison: most of its magnets, ordered alloys and semimetals, every crystal of over 24 atoms, and those with Pr, Nd or a noble gas.", "properties": {"work of separation": {"bar": "missed, with an error in a change of 1.18 J/m², against a bar of 0.45 and 1.44 for predicting no change", "least_change_taken_as_resolved": "1.45 J/m²"}, "contact potential": {"bar": "missed, with an error in a change of 0.41 eV, against a bar of 0.30 and 0.82 for predicting no change", "least_change_taken_as_resolved": "0.45 eV"}}}, "warnings": ["Nothing tests how far the two crystals would react in time, or whether this interface could be grown. Other faces, endings or oxygen contents can give very different values."], "caution": "Some of these results are doubtful; see the notes after them.", "substrate": {"formula": "As", "space_group": "R-3m", "lattice_lengths_A": [3.765, 3.765, 10.711], "face": "(0001)", "cells_in_the_ending": 1, "outer_planes_before_relaxing": "As, As at 1.3 Å", "bare_work_function_eV": 4.43}, "film": {"formula": "Fe2B", "space_group": "I4/mcm", "lattice_lengths_A": [5.081, 5.081, 4.226], "face": "(101)", "cells_in_the_ending": 1, "outer_planes_before_relaxing": "FeB, Fe at 0.5 Å, FeB at 1.8 Å, Fe at 2.2 Å", "on_the_relaxed_bare_face": "each element's outermost atom lies at a depth of 0.0 Å for Fe and 0.4 Å for B", "note": "The lattice lengths are the unstrained crystal's, and the bare levels the strained film's.", "bare_work_function_eV": 4.24}, "fit": "5 cells of Fe₂B(101) on 7 of As(0001), with [10-1] along [10-10], in 85.9 Å² and 161 atoms; the film is strained by +3.8% and −1.3% in the plane and −1.3% along its normal", "values": {"work_of_separation_J_per_m2": 1.57, "shortest_distance_across_A": 2.11, "contact_potential_eV": -0.19}, "standard_errors": {}, "definitions": {"work_of_separation_J_per_m2": "The energy to part the interface into two relaxed slabs, with the film still strained.", "shortest_distance_across_A": "The shortest distance between an atom of the substrate and one of the film.", "contact_potential_eV": "The film's work function less the substrate's, on the bare faces that join."}, "search": ["the learned potential PET-MAD, with D3's dispersion, relaxed 32 placings, and has a work of separation of 2.68 J/m² for this one", "As ends, before relaxing and in one cell of its face, in As, As at 1.3 Å", "Fe₂B ends, before relaxing and in one cell of its face, in FeB, Fe at 0.5 Å, FeB at 1.8 Å, Fe at 2.2 Å", "the potential has no spin, and was given Cr in place of Fe", "in the search, ferromagnetic Fe₂B kept its bulk's structure throughout"], "other_endings": [], "bonding": "shortest distance across 2.11 Å (B–As, the film's atom first); contacts within 1.17 times their covalent radii and 0.7 Å of both atoms' shortest: B–As 3.5 per nm² at 2.11–2.28 Å, Fe–As 30.3 per nm² at 2.33–2.75 Å", "structure": {"cell_A": [[0.0, 6.522, 0.0], [-13.179, -3.261, 0.0], [0.0, 0.0, 38.4]], "symbols": "As As As As As As As As As As As As As As As As As As As As As As As As As As As As As As As As As As As As As As As As As As As As As As As As As As As As As As As As Fe B Fe Fe B Fe Fe B Fe Fe B Fe Fe B Fe Fe B Fe Fe B Fe Fe B Fe Fe B Fe Fe B Fe Fe B Fe Fe B Fe Fe B Fe Fe B Fe Fe B Fe Fe B Fe Fe B Fe Fe B Fe Fe B Fe Fe B Fe Fe B Fe Fe B Fe Fe B Fe Fe B Fe Fe B Fe Fe B Fe Fe B Fe Fe B Fe Fe B Fe Fe B Fe Fe B Fe Fe B Fe Fe B Fe Fe B Fe Fe B Fe", "substrate_atoms": 56, "positions_from_the_learned_potential_A": [[-7.53, 0.0, 7.13], [-9.41, 1.09, 8.43], [-11.3, 2.17, 10.73], [-7.53, 0.0, 12.01], [-9.41, 1.09, 14.3], [-11.29, 2.16, 15.59], [-7.28, -0.1, 17.82], [-8.23, -0.06, 20.11], [-3.76, 0.0, 7.13], [-5.64, 1.09, 8.43], [-7.53, 2.17, 10.73], [-3.77, 0.0, 12.01], [-5.65, 1.09, 14.3], [-7.58, 2.14, 15.64], [-3.62, -0.09, 17.64], [-5.47, 1.13, 19.0], [-5.64, 3.26, 7.13], [-7.53, 4.35, 8.43], [-9.41, -1.09, 10.73], [-5.65, 3.26, 12.01], [-7.53, 4.35, 14.3], [-9.4, -1.08, 15.58], [-5.72, 3.13, 17.53], [-7.36, 3.51, 19.36], [-13.17, -3.26, 7.13], [-1.88, 1.09, 8.43], [-3.76, 2.17, 10.73], [-0.0, 0.0, 12.01], [-1.88, 1.09, 14.3], [-3.77, 2.16, 15.57], [-0.15, 0.24, 19.44], [-2.88, -0.08, 20.18], [-1.88, 3.26, 7.13], [-3.76, 4.35, 8.43], [-5.65, -1.09, 10.73], [-1.88, 3.26, 12.01], [-3.77, 4.35, 14.3], [-5.63, -1.05, 15.62], [-2.16, 2.73, 18.6], [-4.07, 4.28, 18.84], [-9.41, 3.26, 7.13], [-11.29, -2.17, 8.43], [-13.18, -1.09, 10.73], [-9.41, 3.26, 12.01], [-11.3, -2.17, 14.3], [-0.0, 2.17, 15.59], [-9.37, 3.34, 17.91], [-10.56, 2.86, 20.09], [-11.29, 0.0, 7.13], [-13.17, 1.09, 8.43], [-1.88, 5.44, 10.73], [-11.3, 0.0, 12.01], [-0.0, 4.35, 14.3], [-1.9, 5.45, 15.59], [-10.9, -1.38, 18.84], [-0.24, 3.29, 20.05], [-1.9, 5.93, 31.27], [-3.66, 4.62, 31.0], [-4.54, 0.05, 30.73], [-2.78, 1.34, 29.66], [-3.66, 3.29, 29.4], [-2.78, 5.24, 29.13], [-4.54, 0.0, 28.06], [-3.66, 1.95, 27.79], [-4.54, 3.9, 27.53], [-2.78, 5.19, 26.46], [-3.66, 0.62, 26.19], [-5.41, -0.69, 25.93], [-4.54, 3.86, 24.85], [-3.66, -0.71, 24.59], [-4.54, 1.24, 24.32], [-5.41, -0.74, 23.25], [-3.66, 4.48, 22.99], [-2.78, -0.1, 22.72], [-4.54, 1.19, 21.65], [-3.66, 3.14, 21.38], [-4.54, 5.09, 21.12], [-7.18, -0.59, 31.27], [-8.93, -1.9, 31.0], [-9.81, 0.05, 30.73], [-8.05, 1.34, 29.66], [-8.93, 3.29, 29.4], [-8.05, -1.28, 29.13], [-9.81, 0.0, 28.06], [-8.93, 1.95, 27.79], [-9.81, 3.9, 27.53], [-8.05, -1.33, 26.46], [-8.93, 0.62, 26.19], [-10.69, -0.69, 25.93], [-9.81, 3.86, 24.85], [-8.93, -0.71, 24.59], [-9.81, 1.24, 24.32], [-10.69, -0.74, 23.25], [-8.93, -2.05, 22.99], [-8.05, -0.1, 22.72], [-9.81, 1.19, 21.65], [-8.93, 3.14, 21.38], [-9.81, -1.43, 21.12], [-4.54, 2.67, 31.27], [-6.29, 1.36, 31.0], [-7.18, 3.31, 30.73], [-5.41, 4.6, 29.66], [-6.29, 0.03, 29.4], [-5.41, 1.98, 29.13], [-7.18, 3.26, 28.06], [-6.29, -1.31, 27.79], [-7.18, 0.64, 27.53], [-5.41, 1.93, 26.46], [-6.29, 3.88, 26.19], [-8.05, 2.57, 25.93], [-7.18, 0.6, 24.85], [-6.29, 2.55, 24.59], [-7.18, 4.5, 24.32], [-8.05, 2.53, 23.25], [-6.29, 1.22, 22.99], [-5.41, 3.17, 22.72], [-7.18, 4.45, 21.65], [-6.29, -0.12, 21.38], [-7.18, 1.83, 21.12], [-12.45, -0.59, 31.27], [-1.02, 1.36, 31.0], [-1.9, 3.31, 30.73], [-0.14, 4.6, 29.66], [-1.02, 0.03, 29.4], [-0.14, 1.98, 29.13], [-1.9, 3.26, 28.06], [-1.02, 5.22, 27.79], [-1.9, 0.64, 27.53], [-0.14, 1.93, 26.46], [-1.02, 3.88, 26.19], [-2.78, 2.57, 25.93], [-1.9, 0.6, 24.85], [-1.02, 2.55, 24.59], [-1.9, 4.5, 24.32], [-2.78, 2.53, 23.25], [-1.02, 1.22, 22.99], [-0.14, 3.17, 22.72], [-1.9, 4.45, 21.65], [-1.02, -0.12, 21.38], [-1.9, 1.83, 21.12], [-9.81, 2.67, 31.27], [-11.57, 1.36, 31.0], [-12.45, 3.31, 30.73], [-10.69, -1.92, 29.66], [-11.57, 0.03, 29.4], [-10.69, 1.98, 29.13], [-12.45, 3.26, 28.06], [-11.57, -1.31, 27.79], [-12.45, 0.64, 27.53], [-10.69, 1.93, 26.46], [-11.57, -2.64, 26.19], [-0.14, 5.83, 25.93], [-12.45, 0.6, 24.85], [-11.57, 2.55, 24.59], [-12.45, -2.02, 24.32], [-0.14, 5.79, 23.25], [-11.57, 1.22, 22.99], [-10.69, 3.17, 22.72], [-12.45, -2.07, 21.65], [-11.57, -0.12, 21.38], [-12.45, 1.83, 21.12]], "relaxed_positions_A": [[-7.53, 0.0, 7.13], [-9.41, 1.09, 8.43], [-11.3, 2.17, 10.73], [-7.53, 0.0, 12.01], [-9.41, 1.09, 14.3], [-11.3, 2.17, 15.59], [-7.38, -0.19, 17.9], [-8.26, 0.06, 20.34], [-3.76, 0.0, 7.13], [-5.64, 1.09, 8.43], [-7.53, 2.17, 10.73], [-3.77, 0.0, 12.01], [-5.65, 1.09, 14.3], [-7.56, 2.19, 15.57], [-3.57, -0.03, 17.61], [-5.43, 1.02, 18.89], [-5.64, 3.26, 7.13], [-7.53, 4.35, 8.43], [-9.41, -1.09, 10.73], [-5.65, 3.26, 12.01], [-7.53, 4.35, 14.3], [-9.41, -1.1, 15.58], [-5.64, 3.06, 17.51], [-7.33, 4.05, 18.99], [-13.17, -3.26, 7.13], [-1.88, 1.09, 8.43], [-3.76, 2.17, 10.73], [0.0, 0.0, 12.01], [-1.88, 1.09, 14.3], [-3.76, 2.16, 15.56], [0.15, 0.18, 19.31], [-2.78, -0.06, 20.31], [-1.88, 3.26, 7.13], [-3.76, 4.35, 8.43], [-5.65, -1.09, 10.73], [-1.88, 3.26, 12.01], [-3.77, 4.35, 14.3], [-5.63, -1.03, 15.67], [-2.18, 2.68, 18.66], [-4.02, 4.32, 18.83], [-9.41, 3.26, 7.13], [-11.29, -2.17, 8.43], [-13.18, -1.09, 10.73], [-9.41, 3.26, 12.01], [-11.3, -2.17, 14.3], [-0.0, 2.18, 15.6], [-9.48, 3.37, 17.91], [-10.39, 2.85, 20.19], [-11.29, 0.0, 7.13], [-13.17, 1.09, 8.43], [-1.88, 5.44, 10.73], [-11.3, 0.0, 12.01], [0.0, 4.35, 14.3], [-1.88, 5.42, 15.57], [-11.12, -1.35, 18.88], [-0.18, 3.37, 20.12], [-1.91, 5.91, 31.34], [-3.66, 4.6, 31.07], [-4.54, 0.03, 30.81], [-2.78, 1.32, 29.74], [-3.66, 3.27, 29.47], [-2.78, 5.22, 29.21], [-4.54, -0.01, 28.13], [-3.66, 1.94, 27.87], [-4.54, 3.89, 27.6], [-2.78, 5.18, 26.53], [-3.66, 0.6, 26.27], [-5.41, -0.7, 25.99], [-4.55, 3.85, 24.92], [-3.67, -0.69, 24.69], [-4.56, 1.26, 24.36], [-5.39, -0.76, 23.33], [-3.67, 4.44, 23.03], [-2.83, -0.05, 22.81], [-4.63, 1.21, 21.51], [-3.66, 3.2, 21.61], [-4.65, 5.03, 21.16], [-7.18, -0.61, 31.34], [-8.93, -1.92, 31.07], [-9.81, 0.03, 30.81], [-8.05, 1.32, 29.74], [-8.93, 3.27, 29.47], [-8.05, -1.3, 29.21], [-9.81, -0.01, 28.13], [-8.93, 1.94, 27.87], [-9.81, 3.89, 27.6], [-8.05, -1.35, 26.53], [-8.93, 0.6, 26.27], [-10.7, -0.69, 26.0], [-9.82, 3.86, 24.93], [-8.94, -0.68, 24.72], [-9.84, 1.27, 24.38], [-10.67, -0.75, 23.36], [-8.95, -2.07, 23.0], [-8.09, -0.1, 22.86], [-9.82, 1.22, 21.75], [-8.93, 3.25, 21.65], [-9.97, -1.41, 21.14], [-4.54, 2.65, 31.34], [-6.3, 1.34, 31.07], [-7.18, 3.29, 30.81], [-5.42, 4.58, 29.74], [-6.3, 0.01, 29.47], [-5.42, 1.96, 29.21], [-7.18, 3.25, 28.13], [-6.3, -1.32, 27.87], [-7.18, 0.63, 27.6], [-5.42, 1.91, 26.53], [-6.3, 3.86, 26.27], [-8.05, 2.57, 26.0], [-7.17, 0.6, 24.93], [-6.29, 2.58, 24.68], [-7.19, 4.52, 24.36], [-8.0, 2.5, 23.36], [-6.28, 1.16, 23.0], [-5.46, 3.17, 22.73], [-7.25, 4.5, 21.51], [-6.34, -0.05, 21.56], [-7.15, 2.02, 21.2], [-12.45, -0.61, 31.34], [-1.03, 1.34, 31.07], [-1.91, 3.29, 30.81], [-0.14, 4.58, 29.74], [-1.03, 0.01, 29.47], [-0.14, 1.96, 29.21], [-1.91, 3.25, 28.13], [-1.03, 5.2, 27.87], [-1.91, 0.63, 27.6], [-0.14, 1.91, 26.53], [-1.03, 3.86, 26.27], [-2.79, 2.57, 25.99], [-1.9, 0.61, 24.91], [-1.03, 2.6, 24.69], [-1.93, 4.53, 24.37], [-2.75, 2.51, 23.33], [-1.03, 1.22, 22.94], [-0.19, 3.21, 22.77], [-1.95, 4.51, 21.62], [-0.99, -0.0, 21.54], [-2.0, 2.01, 21.07], [-9.81, 2.65, 31.34], [-11.57, 1.34, 31.07], [-12.45, 3.29, 30.81], [-10.69, -1.94, 29.74], [-11.57, 0.01, 29.47], [-10.69, 1.96, 29.21], [-12.45, 3.25, 28.13], [-11.57, -1.32, 27.87], [-12.45, 0.63, 27.6], [-10.69, 1.91, 26.53], [-11.57, -2.66, 26.27], [-0.15, 5.83, 25.99], [-12.47, 0.6, 24.92], [-11.59, 2.58, 24.69], [-12.48, -1.99, 24.35], [-0.12, 5.8, 23.3], [-11.58, 1.23, 23.04], [-10.77, 3.22, 22.82], [-12.47, -1.93, 21.46], [-11.52, 0.02, 21.64], [-12.38, 1.98, 21.14]], "largest_force_eV_per_A": 0.05}, "notes_on_the_results": {"warnings": ["As has few states at its Fermi level, which its faces, strain or doping can therefore move, and it's calculated without spin–orbit coupling.", "The joined cell has rearranged, moving an atom of As in As by 2.0 Å, and another search could end elsewhere."]}, "run_times": ["structure search with the learned potential PET-MAD and D3 (161 atoms): 290 s on 16 vCPUs (AMD EPYC).", "r²SCAN+rVV10 relaxation of a slab in our DFT code, 4 runs (56 to 161 atoms): 45 to 3,873 s each on 16 vCPUs (Intel Xeon).", "r²SCAN+rVV10 single point of a slab in our DFT code, 2 runs (105 to 161 atoms): 247 to 888 s each on 60 vCPUs (Intel Xeon).", "r²SCAN+rVV10 single point of a slab in our DFT code (56 atoms): 149 s on 16 vCPUs (Intel Xeon)."]}